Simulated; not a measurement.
{"formula": "Mo2Pd3Pt4", "space_group": "C2/m", "property": "Bader charges", "method": {"name": "r²SCAN, with Bader's analysis of the density", "program": "our DFT code", "known_error": "In our tests on over 100 crystals, our DFT code's and VASP's mean charges of an element differed by 0.01 e in the median, and by about 0.3 e at most, in perchlorates, where our DFT code's match a calculation with all the electrons."}, "notes": ["A Bader charge is not an oxidation state: in a salt it's usually smaller, and in an alloy it also counts how the atoms share the space.", "Our own script averages the atoms' charges, and gives any maximum of the density on a bond between two like atoms of a non-metal or metalloid to those atoms.", "Electrons between the atoms, as in an electride, count as an atom's unless the density has a maximum there.", "The values leave out spin–orbit coupling."], "values": {"mean_charges_e": {"Mo": 1.22, "Pd": -0.16, "Pt": -0.49}, "mean_basin_volumes_Å3": {"Mo": 12.6, "Pd": 14.3, "Pt": 16.7}}, "structure": {"cell": {"a": 8.765, "b": 3.899, "c": 8.311, "beta": 108.17}, "sites": [["Mo", "4i", 0.3305, 0, 0.7718], ["Pd", "2a", 0, 0, 0], ["Pd", "4i", 0.3287, 0, 0.442], ["Pt", "4i", 0.0011, 0, 0.3265], ["Pt", "4i", 0.3324, 0, 0.108]], "relaxed_in": "r²SCAN", "starting_structure": "a calculated one from the Alexandria database"}, "ground_state": {"method": "r²SCAN", "program": "our DFT code", "energy_above_hull_meV_per_atom": 27, "magnetic_order": "none"}, "run_times": {"this_property": ["Our DFT code, r²SCAN single point with Bader charges (9 atoms, 675 k-points): 16 s on 16 vCPUs (AMD EPYC)."]}}